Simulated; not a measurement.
{"formula": "MnAsS4", "space_group": "C2/m", "property": "lattice thermal conductivity", "of": {"temperature_K": 600}, "method": {"name": "the phonons' Boltzmann equation with three-phonon, four-phonon and isotope scattering but none by electrons or spins, and wave-like tunnelling between branches, on forces from r²SCAN+rVV10", "program": "The DFT code, phono3py 4.13 and FourPhonon 1.3, with our own scripts for the force constants", "known_error": "In our test on six metals, against the lattice's part in published calculations that have the electrons' scattering, three came within 15% and three were about 2 to 4 times too high, and four carbides and nitrides that we checked for their high values were 4 to 9 times too high."}, "notes": ["The crystal is taken as perfectly ordered, and any mixing of its elements on one kind of site, as in a solid solution, would usually lower the conductivity, and greatly if their masses differ widely.", "The conductivity is a mean over directions, for the perfect lattice as it is at 0 K, whether or not that survives to this temperature.", "The force constants were fitted to the forces in 244 randomly displaced supercells, without the long-range forces of Born charges, which need a gap.", "Across weak bonds the value is the least sure: in three layered crystals, other random supercells moved it by 11 to 24%, and the ratio of the best direction to the worst by up to 37%.", "The forces are those of the ferromagnetic state that was calculated, at 0 K. Heat that the spins carry is left out, and so is their scattering of phonons. That scattering would lower the lattice's part, above all where the spins are disordered.", "The strongest bonds set the cubic forces' share, which says little of a loosely held atom.", "The carriers' medians are weighted by the heat that each mode carries, and that of the free path needn't be the product of the other two. These medians follow whichever modes still carry the heat, so more scattering can raise them.", "The carriers' speed along a direction is only its part that way, and the figures that name no direction are of the mean.", "Branches are counted from the lowest at each wavevector.", "The phonons' mesh has 2,090 wavevectors, and a listed mode's share of the heat is that of all its equivalent wavevectors together. The modes nearest Γ also stand for the longer waves that the mesh misses, so their shares, and those of the lowest frequencies, depend on the mesh.", "Tunnelling between branches is in the conductivity, and is left out of the shares of the heat and of the medians.", "An element's sites are numbered in the order in which the structure lists them.", "The heat capacity and the diffusivity too are the vibrations' alone.", "The supercells' electrons are smeared by 0.2 eV, which weakens any anomaly that comes from the Fermi surface.", "Wavevectors q are in the reciprocal axes of the conventional cell.", "The remaining notes are on the crystal's structure and ground state.", "Without a U, r²SCAN+rVV10 can turn an insulating sulfide or selenide with moments into a metal, as r²SCAN did GaV₄S₈ in our tests, though most such metals had no gap in HSE06 either.", "r²SCAN+rVV10 can give a metal moments that are too large, or that the real one lacks, and can choose the wrong order."], "caution": "The crystal's structure or ground state is in some doubt; see the notes after the results.", "structure": {"cell": {"a": 11.625, "b": 3.39, "c": 5.941, "beta": 99.62}, "sites": [["Mn", "2a", 0, 0, 0], ["As", "2d", 0, 0.5, 0.5], ["S", "4i", 0.1188, 0, 0.3536], ["S", "4i", 0.386, 0, 0.1213]], "relaxed_in": "r²SCAN+rVV10", "starting_structure": "a calculated one from the Alexandria database"}, "values": {"conductivity_W_per_m_K": 7.1, "conductivity_by_axis_W_per_m_K": {"a": 1.2, "b": 10, "c": 10}, "principal_conductivities_W_per_m_K": [0.97, 10, 10], "isotopically_pure_conductivity_W_per_m_K": 7.1, "conductivity_in_100_nm_grains_W_per_m_K": 5.1, "conductivity_by_axis_within_one_100_nm_grain_W_per_m_K": {"a": 0.77, "b": 7.4, "c": 7.3}, "frequency_below_which_heat_is_carried_in_100_nm_grains_cm-1": {"50%": 88, "90%": 177}, "percent_of_heat_by_the_lowest_three_branches_in_100_nm_grains": 73, "lattice_thermal_diffusivity_mm2_per_s": 3.4, "isochoric_heat_capacity_MJ_per_m3_K": 2.09, "heat_carriers": {"median_free_path_nm": 26, "median_speed_km_per_s": 3.6, "median_lifetime_ps": 6.0, "percent_of_heat_capacity_that_carries_half_the_heat": 2.0}, "heat_carriers_along_the_best_direction": {"median_speed_km_per_s": 3.1, "median_lifetime_ps": 5.9, "percent_of_heat_capacity_that_carries_half_the_heat": 1.1}, "heat_carriers_along_the_worst_direction": {"median_speed_km_per_s": 1.7, "median_lifetime_ps": 30, "percent_of_heat_capacity_that_carries_half_the_heat": 0.08}, "frequency_below_which_heat_is_carried_cm-1": {"50%": 72, "90%": 159}, "percent_of_heat_by_frequency_cm-1": {"0 to 25": 9, "25 to 50": 27, "50 to 75": 18, "75 to 100": 13, "100 to 125": 12, "125 to 150": 8, "150 to 175": 5, "175 to 200": 2, "200 to 225": 1, "over 225": 5}, "percent_of_heat_by_branch": {"1": 17, "2": 25, "3": 37, "4": 8, "5": 6, "6": 2, "7 to 18": 5}, "modes_that_carry_the_most_heat": [{"branch": 3, "at": "q = (1/5, 1/19, 0)", "equivalent_wavevectors": 4, "frequency_cm-1": 34, "speed_km_per_s": 5.9, "lifetime_ps": 38, "percent_of_heat": 2.2}, {"branch": 3, "at": "q = (0, 1/19, 0)", "equivalent_wavevectors": 2, "frequency_cm-1": 33, "speed_km_per_s": 6.2, "lifetime_ps": 46, "percent_of_heat": 1.7}, {"branch": 3, "at": "q = (0, 0, 1/11)", "equivalent_wavevectors": 2, "frequency_cm-1": 34, "speed_km_per_s": 6.7, "lifetime_ps": 37, "percent_of_heat": 1.5}, {"branch": 3, "at": "q = (1/5, 0, −1/11)", "equivalent_wavevectors": 2, "frequency_cm-1": 36, "speed_km_per_s": 6.4, "lifetime_ps": 29, "percent_of_heat": 1.1}, {"branch": 3, "at": "q = (0, 1/19, 1/11)", "equivalent_wavevectors": 4, "frequency_cm-1": 47, "speed_km_per_s": 6.4, "lifetime_ps": 16, "percent_of_heat": 1.1}, {"branch": 2, "at": "q = (1/5, 1/19, 0)", "equivalent_wavevectors": 4, "frequency_cm-1": 23, "speed_km_per_s": 3.9, "lifetime_ps": 41, "percent_of_heat": 1.1}, {"branch": 3, "at": "q = (1/5, 1/19, −1/11)", "equivalent_wavevectors": 4, "frequency_cm-1": 48, "speed_km_per_s": 6.3, "lifetime_ps": 16, "percent_of_heat": 1.0}, {"branch": 2, "at": "q = (0, 1/19, 0)", "equivalent_wavevectors": 2, "frequency_cm-1": 22, "speed_km_per_s": 4.2, "lifetime_ps": 60, "percent_of_heat": 1.0}], "heat_capacity_weighted_anharmonic_linewidth_percent_of_frequency": 2.1, "cubic_forces_at_classical_thermal_displacements_percent_of_harmonic": 22, "four_phonon_percent_of_heat_carrying_phonons_scattering": 9, "tunnelling_percent_of_conductivity": 2}, "ground_state": {"method": "r²SCAN+rVV10", "program": "dft", "energy_above_hull_meV_per_atom": 52, "magnetic_order": "ferromagnetic", "kind_of_order_is_decided_in_this_method": false}, "notes_on_the_results": {"notes": ["The direction of the lowest principal value lies along the normal to b and c.", "In r²SCAN+rVV10 the crystal has no gap, or one of under 0.1 eV. Heat that electrons carry, which is most of a good metal's, is left out, and so is their scattering of phonons. In our test, InAs, InSb and black phosphorus, whose calculated gaps are under 0.1 eV, came within 13% of their measured conductivities. Cu, TiC and θ-TaN came within 15% of the lattice's part in published calculations that have that scattering, but W was 4 times as high. Al was about 2 to 3.5 times as high as published even without it. TiN, HfN, TaC and NbC, which were checked for their high values, were 4 to 9 times as high as published lattice parts.", "The conductivity would be 12% higher without four-phonon scattering, and 6% lower in the relaxation-time approximation.", "Our own correction for the longest sound waves, which phono3py's mesh samples poorly, gives 7% of the conductivity.", "The grains' walls are taken to scatter every phonon. The conductivity in grains includes 0.17 W/(m K) of tunnelling, which was calculated again with the walls' scattering added to the modes' widths. The values by axis within one grain include tunnelling.", "By the fitted force constants, the lowest optical mode at Γ is 130 cm⁻¹, moving the atoms mostly along b, with 61% of its kinetic energy on As, 20% on Mn and 19% on S (19% on S2); and the lowest mode of the waves that double the cell, at the zone-boundary point q = (1, 0, 0), is 26 cm⁻¹, moving the atoms mostly along b, with 49% of its kinetic energy on S (24% on S2 and 24% on S1), 30% on As and 22% on Mn. Under 40 cm⁻¹ the fit can be off by tens of cm⁻¹, and can hide a weak instability. A mode can be low because its atoms are heavy, so these shares needn't show which atom is held most loosely.", "A separate calculation of its harmonic spectrum, by frozen waves, found no imaginary mode at its own wavevectors.", "The remaining notes are on the crystal's structure and ground state.", "The magnetic order is undecided, since the lowest states are too close to rank with confidence."]}, "run_times": {"this_property": ["Drawing of randomly displaced supercells: 1 s on 4 vCPUs (Intel Xeon).", "r²SCAN+rVV10 single point, 248 runs (spin-polarised): from 12 s (18 atoms, 48 k-points) to 72 s (30 atoms, 100 k-points) on 16 vCPUs (AMD EPYC), summing to 1.9 h.", "phono3py and FourPhonon, phonon Boltzmann transport with three-phonon scattering and randomly sampled four-phonon processes, after a fit of force constants to given forces (6 atoms, 2,090 three-phonon q-points): 5.0 min on 16 vCPUs (Intel Xeon).", "Together these used 31 vCPU-hours."]}}